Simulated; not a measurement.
{"material": "amorphous SiO₂/largely crystalline HfO₂ with an oxide layer of 75% Zr and 25% Sn", "family": "dipole layers between amorphous silica and largely crystalline hafnia", "design": {"dopant": "Zr", "codopant": "Sn", "share": 25}, "added_cations_1e14_per_cm2": {"Sn": 1.81, "Zr": 5.44}, "method": "Learned potentials made this structure. NEP89 quenched the two films, and PET-MAD relaxed them, and then, with every mass set to 25 u, melted the middle of the stack at 5000 K, held it at 3200 K for 4.5 ps, cooled it to 1400 K in 9 ps and then to 100 K, and relaxed it. r²SCAN at 500 eV (PAW, Γ point, dipole correction) then relaxed it for up to 12 steps, towards 0.12 eV/Å. Atoms tagged 0 stayed where the potentials put them, and those tagged 2 moved as one body. The undoped stacks' and crystalline oxides' values were calculated beforehand in the DFT code, with the same PAW files. A threshold shift is the vacuum step of a blank, which is the same stack with a layer of HfO₂, less this stack's.", "check_against_measurements": "This method missed its check: for six elements, differences between mean shifts were 0.32 V off, where 0.25 was allowed and predicting no change gives 0.44. That supports a large change's direction, and not its size. The other quantities are unchecked. No measured shift was compared for Sn. No measured shift was compared for Zr.", "limits": "There is no silicon channel, gate metal or fixed charge, and the layer was put at the interface by hand. The potentials have no explicit long-range electrostatics. PET-MAD's energies favour large dipoles more than r²SCAN's do, so it probably exaggerates differences between layers. The slab's free faces can set its gap. The melt's height is fixed by an assumed volume for each oxide, which the added thickness mostly repeats.", "note": "This is one small glass. Its step scatters from glass to glass by 0.6 to 1.2 V, depending on the layer, so only the mean of many is a prediction. A state's shares are as the DFT code divides it among the atoms, and another division would give other shares.", "zero_of_the_shifts": "The blank only adds HfO₂ to HfO₂, which should shift nothing, yet its vacuum step lies 0.26 ± 0.05 V from that of the stack with no layer, for an unknown cause. So the zero of these shifts is unsure by about that much, and those from the blank were mostly more negative than the measured ones. This layer's mean shift is negative from the blank and positive from the stack with no layer, so the calculation doesn't show which way it moves a threshold.", "threshold_shift_of_all_cells_V": {"mean": -0.15, "standard_error": 0.069, "cells": 124, "mean_from_the_stack_with_no_layer": 0.107}, "r2SCAN": {"vacuum_step_hafnia_less_silica_eV": -1.841, "slab_gap_eV": 4.251, "highest_filled_state_shares": {"Si": 0.0, "O": 0.95, "Hf": 0.02, "Sn": 0.0, "Zr": 0.02}, "lowest_empty_state_shares": {"Si": 0.0, "O": 0.39, "Hf": 0.24, "Sn": 0.02, "Zr": 0.35}, "threshold_shift_V": 0.469, "largest_force_left_eV_per_angstrom": 0.234, "dopants": {"Sn": {"effective_coordination_number": 5.36, "oxygen_bond_angstrom": 2.029, "share_of_its_oxygens_on_Si": 0.64, "share_of_its_oxygens_on_Hf": 0.18}, "Zr": {"effective_coordination_number": 4.81, "oxygen_bond_angstrom": 2.039, "share_of_its_oxygens_on_Si": 0.37, "share_of_its_oxygens_on_Hf": 0.56}}, "Si_O_Si_bridges": 41, "oxygens_on_one_Si": 14, "O_O_bonds": 0}, "structure_from_the_learned_potentials": {"cell_angstrom": [10.5, 10.5, 29.0], "elements": "Si Si Si O Si O Si O O O O Si Si Si Si O O Si O Si Si O O Si O Si O O Si O O Si O Si O Si Si O Si Si Si O O O O O O O O Si O O O O Si O O O O O O O O O O O O O O O O O O Hf Hf O O O O O O O O O Hf O O O O O O O O Hf O O O Hf O Hf O O Hf O Hf Hf Hf O O O Hf O O Hf Hf O O Hf O O Hf Hf O O O Hf Hf O O Hf Hf O Hf O O O O Hf Hf O O Hf O O O Sn O O O O O Zr Zr Zr O Sn Zr Zr O Zr O O O O O O O O", "tags": "101111000111011101011101101001101000010001110000010101001001000001010111211112112111222122212111221211221122222222112222112121111211212112121221111111111111111111111111", "positions_angstrom": [[4.565, 6.41, 10.384], [4.583, 10.281, 6.071], [3.516, 10.381, 11.194], [10.104, 0.102, 11.728], [0.572, 9.387, 11.361], [8.205, 3.96, 10.095], [7.96, 3.932, 8.457], [3.571, 0.845, 5.313], [2.392, 4.998, 7.575], [2.166, 2.533, 13.296], [5.788, 7.099, 9.518], [9.235, 7.144, 12.245], [2.43, 1.911, 5.83], [3.676, 2.401, 12.77], [4.831, 3.306, 10.266], [2.106, 9.678, 11.713], [4.439, 0.126, 7.674], [1.218, 2.089, 14.51], [9.932, 1.533, 7.33], [7.574, 3.27, 11.454], [8.599, 0.518, 11.25], [4.911, 6.853, 11.878], [4.771, 2.489, 8.852], [4.148, 8.708, 14.751], [6.127, 2.708, 11.0], [3.667, 1.329, 8.476], [3.093, 6.633, 9.711], [2.744, 3.464, 5.402], [8.448, 7.494, 6.628], [7.771, 7.551, 12.708], [4.691, 9.356, 10.907], [3.612, 7.319, 6.358], [9.862, 5.998, 13.184], [7.721, 10.218, 5.89], [0.664, 5.128, 5.71], [2.115, 6.365, 8.407], [6.062, 6.389, 8.097], [8.396, 1.964, 11.94], [2.249, 4.91, 5.95], [8.604, 1.15, 8.183], [9.87, 1.815, 5.726], [4.889, 4.867, 9.996], [0.36, 8.8, 9.878], [9.225, 6.967, 10.616], [9.361, 3.34, 5.388], [0.924, 1.578, 5.261], [7.606, 2.42, 7.998], [9.434, 7.773, 7.906], [8.337, 8.736, 5.588], [10.104, 7.458, 9.337], [4.711, 6.505, 7.237], [3.64, 3.19, 11.36], [7.852, 10.403, 7.502], [7.438, 9.961, 11.496], [9.651, 4.77, 6.132], [9.295, 4.494, 7.705], [0.649, 6.283, 9.028], [6.132, 10.405, 5.544], [3.072, 6.178, 5.302], [7.385, 4.122, 12.813], [4.128, 8.732, 5.772], [7.008, 7.414, 7.322], [8.808, 6.131, 5.798], [6.715, 4.896, 8.086], [2.352, 7.602, 7.368], [0.032, 8.292, 12.54], [8.712, 0.802, 5.146], [9.575, 7.032, 18.28], [2.51, 1.845, 7.457], [8.892, 0.803, 9.684], [4.068, 6.658, 17.879], [0.071, 3.183, 14.559], [8.585, 1.706, 23.78], [3.058, 6.889, 19.735], [0.317, 1.907, 18.356], [7.407, 1.778, 15.269], [4.169, 3.468, 18.108], [8.555, 3.457, 21.826], [1.882, 8.77, 19.856], [4.009, 0.869, 12.39], [0.9, 8.692, 23.854], [4.235, 10.4, 18.387], [0.649, 0.602, 14.314], [4.432, 5.206, 20.065], [4.71, 5.194, 22.31], [8.589, 8.698, 23.79], [8.552, 10.445, 21.834], [9.936, 1.572, 16.622], [5.829, 3.447, 22.014], [3.339, 1.698, 23.792], [8.558, 6.956, 21.824], [1.607, 6.916, 18.277], [0.585, 6.95, 22.024], [2.925, 3.504, 19.733], [6.862, 10.463, 17.806], [9.606, 5.26, 20.21], [3.341, 8.689, 23.78], [7.299, 6.947, 23.406], [1.829, 5.209, 20.032], [9.965, 5.202, 22.311], [0.475, 5.738, 16.388], [9.45, 10.126, 18.1], [7.294, 3.452, 23.406], [3.306, 6.928, 21.832], [8.179, 6.963, 19.698], [2.846, 0.056, 19.831], [9.965, 8.697, 22.323], [3.3, 10.451, 21.835], [3.3, 3.438, 21.826], [3.339, 5.185, 23.786], [9.966, 1.7, 22.318], [0.898, 1.7, 23.848], [0.896, 5.2, 23.844], [7.297, 10.449, 23.414], [8.276, 10.386, 19.723], [4.395, 1.754, 20.155], [0.577, 3.45, 22.028], [2.05, 10.445, 23.424], [6.15, 8.695, 23.838], [0.578, 10.447, 22.04], [8.173, 3.435, 19.724], [5.662, 5.131, 18.244], [6.144, 5.198, 23.835], [1.209, 8.564, 16.349], [8.586, 5.206, 23.777], [0.304, 5.236, 18.535], [8.436, 0.418, 16.284], [7.124, 1.576, 19.915], [4.557, 8.944, 16.369], [2.049, 6.942, 23.417], [0.389, 8.659, 18.42], [1.829, 1.761, 19.978], [4.708, 1.699, 22.316], [7.09, 8.749, 19.784], [6.146, 1.705, 23.839], [1.509, 3.537, 18.181], [6.742, 3.343, 18.207], [4.717, 8.693, 22.313], [5.588, 8.654, 18.293], [5.824, 10.448, 22.03], [9.653, 1.653, 20.056], [2.049, 3.446, 23.415], [5.831, 6.944, 22.015], [4.49, 8.451, 20.033], [1.638, 0.154, 18.012], [3.9, 3.307, 15.946], [4.658, 2.977, 13.976], [2.244, 1.984, 15.823], [6.658, 6.955, 18.056], [4.691, 1.513, 16.499], [8.15, 4.73, 15.514], [3.168, 0.155, 16.545], [5.604, 1.684, 18.475], [0.529, 9.224, 14.565], [2.748, 4.818, 15.66], [6.124, 8.505, 12.04], [6.813, 3.554, 14.679], [2.468, 6.587, 16.349], [5.429, 8.916, 13.856], [9.928, 4.972, 14.881], [9.514, 3.612, 18.278], [9.681, 8.738, 20.209], [5.557, 4.468, 16.118], [9.217, 9.434, 15.214], [7.105, 5.207, 19.796], [2.981, 9.89, 14.677], [3.075, 0.712, 9.852], [3.25, 7.366, 14.679]]}, "structure_after_r2SCAN": {"cell_angstrom": [10.5, 10.5, 29.0], "elements": "Si Si Si O Si O Si O O O O Si Si Si Si O O Si O Si Si O O Si O Si O O Si O O Si O Si O Si Si O Si Si Si O O O O O O O O Si O O O O Si O O O O O O O O O O O O O O O O O O Hf Hf O O O O O O O O O Hf O O O O O O O O Hf O O O Hf O Hf O O Hf O Hf Hf Hf O O O Hf O O Hf Hf O O Hf O O Hf Hf O O O Hf Hf O O Hf Hf O Hf O O O O Hf Hf O O Hf O O O Sn O O O O O Zr Zr Zr O Sn Zr Zr O Zr O O O O O O O O", "tags": "101111000111011101011101101001101000010001110000010101001001000001010111211112112111222122212111221211221122222222112222112121111211212112121221111111111111111111111111", "positions_angstrom": [[4.558, 6.4, 10.387], [4.583, 10.281, 6.071], [3.435, 10.342, 11.145], [10.046, 0.067, 11.776], [0.506, 9.348, 11.344], [8.133, 3.933, 10.104], [7.96, 3.932, 8.457], [3.571, 0.845, 5.313], [2.392, 4.998, 7.575], [1.718, 2.282, 12.97], [5.785, 7.078, 9.527], [9.085, 7.053, 12.089], [2.43, 1.911, 5.83], [3.287, 2.363, 12.601], [4.752, 3.291, 10.277], [2.051, 9.585, 11.628], [4.439, 0.126, 7.674], [0.749, 1.998, 14.228], [9.932, 1.533, 7.33], [7.5, 3.264, 11.468], [8.549, 0.512, 11.244], [4.862, 6.862, 11.885], [4.771, 2.489, 8.852], [3.858, 8.746, 14.646], [6.007, 2.723, 11.118], [3.667, 1.329, 8.476], [3.096, 6.616, 9.703], [2.744, 3.464, 5.402], [8.448, 7.494, 6.628], [7.678, 7.52, 12.67], [4.665, 9.376, 10.882], [3.612, 7.319, 6.358], [9.704, 5.908, 13.009], [7.721, 10.218, 5.89], [0.664, 5.128, 5.71], [2.115, 6.365, 8.407], [6.062, 6.389, 8.097], [8.332, 1.955, 11.921], [2.249, 4.91, 5.95], [8.604, 1.15, 8.183], [9.87, 1.815, 5.726], [4.896, 4.851, 10.067], [0.26, 8.788, 9.869], [9.074, 6.9, 10.481], [9.361, 3.34, 5.388], [0.924, 1.578, 5.261], [7.606, 2.42, 7.998], [9.434, 7.773, 7.906], [8.337, 8.736, 5.588], [10.072, 7.426, 9.311], [4.711, 6.505, 7.237], [3.425, 3.154, 11.199], [7.852, 10.403, 7.502], [7.413, 9.945, 11.556], [9.651, 4.77, 6.132], [9.295, 4.494, 7.705], [0.658, 6.283, 9.056], [6.132, 10.405, 5.544], [3.072, 6.178, 5.302], [7.366, 4.16, 12.816], [4.128, 8.732, 5.772], [7.008, 7.414, 7.322], [8.808, 6.131, 5.798], [6.715, 4.896, 8.086], [2.352, 7.602, 7.368], [-0.167, 8.221, 12.424], [8.712, 0.802, 5.146], [8.836, 7.065, 18.002], [2.51, 1.845, 7.457], [8.876, 0.772, 9.688], [3.335, 6.718, 17.658], [-0.431, 3.046, 14.188], [7.792, 1.744, 23.536], [2.281, 6.924, 19.475], [-0.429, 1.902, 18.092], [6.636, 1.944, 15.071], [3.432, 3.55, 17.889], [7.762, 3.495, 21.582], [1.102, 8.783, 19.61], [3.856, 0.882, 12.319], [0.107, 8.73, 23.609], [3.531, 10.475, 18.177], [0.262, 0.462, 14.334], [3.658, 5.252, 19.846], [3.916, 5.232, 22.066], [7.796, 8.737, 23.545], [7.759, 10.484, 21.59], [9.155, 1.654, 16.358], [5.036, 3.486, 21.769], [2.546, 1.737, 23.548], [7.765, 6.995, 21.58], [0.873, 6.961, 17.967], [-0.208, 6.989, 21.78], [2.149, 3.528, 19.482], [6.169, 10.583, 17.674], [8.848, 5.311, 19.945], [2.548, 8.728, 23.536], [6.506, 6.986, 23.162], [1.061, 5.249, 19.738], [9.172, 5.241, 22.067], [-0.234, 5.622, 16.12], [8.742, 10.197, 17.851], [6.5, 3.49, 23.162], [2.513, 6.966, 21.588], [7.455, 7.006, 19.45], [2.09, 0.054, 19.561], [9.172, 8.736, 22.079], [2.506, 10.489, 21.591], [2.507, 3.477, 21.582], [2.546, 5.224, 23.542], [9.173, 1.738, 22.074], [0.105, 1.739, 23.604], [0.103, 5.238, 23.6], [6.504, 10.488, 23.17], [7.546, 10.459, 19.485], [3.611, 1.82, 19.936], [-0.216, 3.488, 21.783], [1.257, 10.484, 23.179], [5.357, 8.734, 23.594], [-0.215, 10.486, 21.796], [7.43, 3.5, 19.495], [4.928, 5.218, 18.06], [5.351, 5.237, 23.591], [0.366, 8.442, 15.939], [7.793, 5.245, 23.533], [-0.443, 5.249, 18.224], [7.594, 0.571, 16.108], [6.376, 1.646, 19.746], [4.148, 9.06, 16.258], [1.256, 6.98, 23.173], [-0.364, 8.685, 18.16], [1.068, 1.754, 19.697], [3.915, 1.738, 22.072], [6.365, 8.813, 19.61], [5.353, 1.743, 23.595], [0.769, 3.529, 17.92], [6.003, 3.408, 18.008], [3.924, 8.732, 22.069], [4.89, 8.725, 18.158], [5.031, 10.487, 21.785], [8.908, 1.671, 19.816], [1.256, 3.484, 23.171], [5.038, 6.982, 21.771], [3.693, 8.527, 19.83], [0.941, 0.105, 17.687], [3.284, 3.416, 15.758], [4.094, 3.113, 13.821], [1.706, 2.07, 15.58], [5.942, 7.023, 17.882], [4.085, 1.612, 16.32], [7.564, 4.751, 15.446], [2.601, 0.219, 16.258], [4.87, 1.76, 18.312], [-0.522, 9.22, 14.36], [2.078, 4.866, 15.371], [6.029, 8.529, 12.076], [6.197, 3.742, 14.516], [1.785, 6.63, 16.054], [5.23, 8.888, 13.848], [9.305, 4.786, 14.598], [8.784, 3.614, 18.058], [8.936, 8.767, 19.943], [4.9, 4.623, 15.954], [8.204, 9.626, 14.936], [6.351, 5.264, 19.598], [2.784, 9.972, 14.455], [3.021, 0.678, 9.805], [2.961, 7.405, 14.641]]}, "run_times": ["melt and quench of 2 cells with the learned potential PET-MAD, 64 runs (168 atoms): 4,384 to 7,392 s each on 4 vCPUs (AMD EPYC).", "r²SCAN relaxation, 128 runs (168 atoms): 112 to 1,447 s each on 16 vCPUs (AMD EPYC, Intel Xeon).", "HSE06 single point, 4 runs (168 atoms): 461 to 690 s each on 16 vCPUs (AMD EPYC, Intel Xeon)."]}